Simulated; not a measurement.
{"formula": "SrAgZn2F8", "space_group": "I-4", "property": "effective masses", "method": {"name": "r²SCAN without spin–orbit coupling or phonons, as the bare bands' conductivity masses, averaged over each edge's carriers at 300 K", "program": "The DFT code and BoltzTraP2 26.3.1"}, "notes": ["A carrier's mass is the harmonic mean over directions.", "The distance to the next band is the least at one k-point, among the states within 0.1 eV of the edge.", "A density-of-states mass is that of one band with both spins which would hold as many carriers.", "The moments are held in their order, which a real crystal may have lost at 300 K. Another order, even of nearly the same energy, can halve or double a heavy mass.", "Values are capped at 50 mₑ. A heavier mass is only rough, and the interpolation's noise can make it far too light.", "Coordinates of k are in the reciprocal axes of the conventional cell.", "The remaining notes are on the crystal's structure and ground state.", "r²SCAN can choose the wrong magnetic order, or give one to a crystal that really has none."], "caution": "Some of these results are doubtful; see the notes after them.", "structure": {"cell": {"a": 5.318, "c": 11.334}, "sites": [["Ag", "2a", 0, 0, 0], ["Sr", "2c", 0, 0.5, 0.25], ["Zn", "2b", 0, 0, 0.5], ["Zn", "2d", 0, 0.5, 0.75], ["F", "8g", 0.1917, 0.2663, 0.8404], ["F", "8g", 0.1932, 0.7367, 0.4229]], "relaxed_in": "r²SCAN", "starting_structure": "a calculated one from the Alexandria database"}, "values": {"electron_mass_mₑ": 7.6, "electron_masses_by_direction_mₑ": {"in the ab plane": 5.1, "along c": "over 50"}, "electron_density_of_states_mass_mₑ": 6.5, "effective_density_of_conduction_states_at_300_K_per_cm3": 4.1e+20, "conduction_bottom_at": "zone-boundary point k = (0.5, 0.5, 0)", "distance_to_the_next_conduction_band_of_its_spin_eV": 4.0, "distance_to_the_conduction_bottom_of_the_other_spin_eV": 4.01, "hole_mass_mₑ": 9.3, "hole_masses_by_direction_mₑ": {"in the ab plane": 7.9, "along c": 14}, "hole_density_of_states_mass_mₑ": 9.9, "effective_density_of_valence_states_at_300_K_per_cm3": 7.8e+20, "valence_top_at": "near k = (0.44, 0.27, 0)", "distance_to_the_next_valence_band_of_its_spin_eV": 0.07, "distance_to_the_valence_top_of_the_other_spin_eV": 0.22}, "ground_state": {"method": "r²SCAN", "program": "dft", "energy_above_hull_meV_per_atom": 92, "magnetic_order": "ferromagnetic", "kind_of_order_is_decided_in_this_method": false}, "notes_on_the_results": {"notes": ["Electrons, whose edge lies at the zone-boundary point k = (0.5, 0.5, 0): 5.11 mₑ in the ab plane and 200 along c, with a harmonic mean of 7.56. Their density-of-states mass, that of one band with both spins which would hold as many carriers as all their valleys do, is 6.48 mₑ. At the edge's own wavevector, the next band of its spin lies 7.10 eV higher. Among the states within 0.1 eV of the edge, that vertical distance falls to about 4.00 eV. The other spin's edge lies about 4.01 eV higher.", "The gap of these bands, 0.55 eV, is well under HSE06's, 2.30, so their edges may be other states than the real ones, or have other shapes.", "The remaining notes are on the crystal's structure and ground state.", "The magnetic order is undecided, since the lowest states are too close to rank with confidence.", "The gap depends on the order: in r²SCAN and on the same k-points, another state, with opposed spins and no net moment, has a gap that is 0.08 eV wider.", "Without a U, the gap in r²SCAN of a compound with moments on an open d shell can be several times too narrow."], "on_the_method": {"known_error": "We have no test on magnets or on bands as narrow as its electrons' and holes', whose masses depend strongly on the functional, and whose real carriers often hop as small polarons."}}, "run_times": {"this_property": ["r²SCAN single point with band energies, 4 runs (12 atoms, 256 k-points, spin-polarised): from 16 s (bands at 67 k-points) to 38 s (bands at 320 k-points) on 16 vCPUs (AMD EPYC), summing to 2.1 min.", "r²SCAN single point with band energies (12 atoms, 256 k-points, bands at 1 k-point, spin-polarised): 30 s on 4 vCPUs (AMD EPYC).", "BoltzTraP2, band interpolation and Boltzmann transport (12 atoms, 7 bands, 317 irreducible k-points): 6 s on 4 vCPUs (AMD EPYC).", "Together these used 37 vCPU-minutes."]}}